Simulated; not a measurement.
{"formula": "Mn3FeRh4", "space_group": "Pmmm", "property": "magnetic ground state among collinear orders", "method": {"name": "r²SCAN", "program": "dft", "known_error": "On metals of V to Ni other than oxides and halides in our tests, it told rightly whether a magnet has a net moment or is an antiferromagnet in 82 of 96, made strong magnets' net moments 14% too large on average, and gave moments to 13 of 22 that have no magnetic order. Its competing phases and elements may have used any of our builds. Put on one zero, their energies agreed within 0.13 meV per atom in nine of ten, but about one magnetic run in fifty ended in another state."}, "notes": ["The moments are spins alone, and a site's is that within a sphere whose radius is about 0.4 of its atom's shortest bond.", "A label such as Mn1 counts that element's sites, in the structure's order.", "r²SCAN puts the magnetic metals Cr, Fe and Co too low in energy beside many of their compounds, so one that has been made can seem unstable, most of all where that element is among its competing phases.", "Plain r²SCAN's moments in the antiferromagnetic metals that we tested were about right where the measured ones are large, but 1 to 2 μB too high where those are about 2 μB or less. Plain r²SCAN also gives moments, small or large, to many metals that have no magnetic order.", "r²SCAN's large moments on Mn made several metals' volumes over 5% too large in our tests."], "caution": "Some of these results are doubtful; see the notes after them.", "values": {"magnetic_order": "antiferromagnetic", "kind_of_order_is_decided_in_this_method": true, "net_moment_μB_per_formula_unit": 0.0, "site_moments_μB": {"Mn1": [3.92, -3.92], "Mn2": [3.88, -3.88], "Fe": [3.49, -3.49], "Rh1": [0.34, -0.34], "Rh2": [0.92, -0.92], "Rh3": [0.81, -0.81, 0.55, -0.55]}, "list_of_orders": [{"order": "the ground state's order (spins opposed in none of the Mn1–Mn1 pairs at 3.02 Å, half of the Mn1–Mn2 pairs at 3.02 Å, none of the Fe–Mn2 pairs at 3.03 Å and half of the Fe–Mn1 pairs at 4.28 Å)", "energy_meV_per_magnetic_atom": -1.5}, {"order": "parallel spins", "energy_meV_per_magnetic_atom": 0}, {"order": "spins opposed in none of the Mn1–Mn1 pairs at 3.02 Å, all of the Mn1–Mn2 pairs at 3.02 Å, none of the Fe–Mn2 pairs at 3.03 Å and all of the Fe–Mn1 pairs at 4.28 Å", "energy_meV_per_magnetic_atom": 18.2}, {"order": "spins opposed in all of the Mn1–Mn1 pairs at 3.02 Å, half of the Mn1–Mn2 pairs at 3.02 Å, half of the Fe–Mn2 pairs at 3.03 Å and none of the Fe–Mn1 pairs at 4.28 Å", "energy_meV_per_magnetic_atom": 89}, {"order": "Fe opposed to Mn (spins opposed in none of the Mn1–Mn1 pairs at 3.02 Å, none of the Mn1–Mn2 pairs at 3.02 Å, all of the Fe–Mn2 pairs at 3.03 Å and all of the Fe–Mn1 pairs at 4.28 Å)", "energy_meV_per_magnetic_atom": 104}]}, "structure": {"cell": {"a": 3.065, "b": 4.252, "c": 8.525}, "sites": [["Mn", "1a", 0, 0, 0], ["Mn", "2r", 0, 0.5, 0.2494], ["Fe", "1c", 0, 0, 0.5], ["Rh", "1f", 0.5, 0.5, 0], ["Rh", "1h", 0.5, 0.5, 0.5], ["Rh", "2s", 0.5, 0, 0.2552]], "relaxed_in": "r²SCAN", "starting_structure": "a calculated one from the Alexandria database"}, "ground_state": {"method": "r²SCAN", "program": "dft", "energy_above_hull_meV_per_atom": 1}, "notes_on_the_results": {"notes": ["By their coarse meshes of k-points, the list's energies can be several meV off.", "Spins are opposed in half of the Mn1–Mn2 pairs at 3.01 Å and in none of the Fe–Mn2 pairs at 3.01 Å.", "This is the lowest state found from 22 collinear starts. The list's distances and energies, per Mn or Fe atom, are from rougher runs with fewer k-points, on the structure relaxed from parallel spins. With the two compared states relaxed and with the full k-points, this state lies 5.2 meV per Mn or Fe atom below parallel spins. The list leaves out further states, from +81 up.", "In its magnetic order, a distortion shifts atoms by up to 0.02 Å, which is averaged out in the structure that is given.", "The ground state leaves out spin–orbit coupling, which is strong on Rh, and can change or remove the moments, and with them the order and any gap."]}}